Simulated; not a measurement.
{"formula": "Ba2Sr2BiSbO", "space_group": "I4mm", "property": "Raman spectrum", "method": {"name": "harmonic modes at Γ, from force constants by displacements in r²SCAN+rVV10, and Born charges and Raman tensors by perturbation theory in r²SCAN, with Placzek's formula for a powder's areas at 532 nm and 300 K, off resonance", "program": "The DFT code, with our own scripts for the modes, their symmetries and their areas", "known_error": "In our tests on 40 insulators, half of 110 measured Raman lines were met within 1.4%, and nine in ten within 7%; the line of largest area was the one that is measured strongest in 8 of 10 crystals (whose spectra we took from memory), and no efficiency was set against a measured one."}, "notes": ["Strongest means of largest area. Widths aren't calculated, and a narrow line may stand taller.", "Only a few kinds of bond are examined in naming a mode's motion, so it may also stretch others.", "The vibrations are calculated without spin–orbit coupling, which can shift them with such heavy atoms.", "Stability away from Γ wasn't calculated.", "The remaining notes are on the crystal's structure and ground state.", "The ground state's two gaps alone don't show whether spin–orbit coupling has inverted the bands.", "Without spin–orbit coupling, the gap in r²SCAN+rVV10 of a compound of Pb, Bi or Po can be far wider than the real one, as it is in PbTe and Bi₂Te₃.", "With spin–orbit coupling a gap in r²SCAN+rVV10 is usually too narrow, unless the bands are inverted, so it needn't be nearer the real one than the gap without."], "caution": "Some of these results are doubtful; see the notes after them.", "structure": {"cell": {"a": 5.078, "c": 18.033}, "sites": [["Ba", "2a", 0, 0, 0], ["Ba", "2a", 0, 0, 0.3345], ["Sr", "4b", 0, 0.5, 0.1631], ["Bi", "2a", 0, 0, 0.798], ["Sb", "2a", 0, 0, 0.5322], ["O", "2a", 0, 0, 0.1591]], "relaxed_in": "r²SCAN+rVV10", "starting_structure": "a calculated one from the Open Quantum Materials Database"}, "values": {"lines_allowed_by_symmetry": 12, "strongest_line_cm-1": 88, "strongest_line_percent_of_area": 31, "strongest_line_efficiency_1e-9_per_cm_per_sr": 600, "total_efficiency_1e-9_per_cm_per_sr": 2000, "lines": [{"frequency_cm-1": 54, "symmetry": "E", "area_percent_of_strongest": 15, "kinetic_energy_and_motion": "Ba 44%, Bi 35%, Sb 19%"}, {"frequency_cm-1": 58, "symmetry": "A1", "area_percent_of_strongest": 50, "kinetic_energy_and_motion": "Ba 62%, O 16%, Bi 16%"}, {"frequency_cm-1": 77, "symmetry": "E", "area_percent_of_strongest": 18, "kinetic_energy_and_motion": "Ba 61%, Sr 27%"}, {"frequency_cm-1": 87, "symmetry": "A1", "area_percent_of_strongest": 23, "kinetic_energy_and_motion": "Ba 66%, Bi 28%"}, {"frequency_cm-1": 88, "symmetry": "E", "area_percent_of_strongest": 100, "kinetic_energy_and_motion": "Ba 41%, Bi 32%, Sr 26%"}, {"frequency_cm-1": 94, "symmetry": "B1", "area_percent_of_strongest": "<1", "kinetic_energy_and_motion": "Sr 100%"}, {"frequency_cm-1": 96, "symmetry": "A1", "area_percent_of_strongest": 19, "kinetic_energy_and_motion": "Bi 29%, Ba 28%, Sb 27%"}, {"frequency_cm-1": 98, "symmetry": "E", "area_percent_of_strongest": 60, "kinetic_energy_and_motion": "Sb 61%, Sr 22%, Ba 17%"}, {"frequency_cm-1": 115, "symmetry": "A1", "area_percent_of_strongest": 7, "kinetic_energy_and_motion": "Sb 55%, Sr 33%"}, {"frequency_cm-1": 153, "symmetry": "E", "area_percent_of_strongest": "<1", "kinetic_energy_and_motion": "Sr 97%"}, {"frequency_cm-1": 222, "symmetry": "A1", "area_percent_of_strongest": 30, "kinetic_energy_and_motion": "O 68%, Sr 25%"}, {"frequency_cm-1": 256, "symmetry": "E", "area_percent_of_strongest": 4, "kinetic_energy_and_motion": "O 96%; stretches Sr–O"}], "optical_modes_by_where_symmetry_allows_them": {"Raman": "B1", "Raman and infrared": "5A1 + 6E"}, "mean_electronic_permittivity": 8.04}, "ground_state": {"method": "r²SCAN+rVV10", "program": "dft", "energy_above_hull_meV_per_atom": 0, "magnetic_order": "none"}, "notes_on_the_results": {"notes": ["A spectrum might not resolve the strongest and the line at 87.1 cm⁻¹. As one line, they would have an efficiency of 742 × 10⁻⁹ per cm and steradian, but only vibrations that symmetry makes equal count as one line here.", "For the three strongest lines, the sites with at least 15% of the kinetic energy are: Bi (32%), Sr (26%), Ba2 (24%) and Ba1 (17%) in the E line at 88 cm⁻¹; Sb (61%) and Sr (22%) in the E line at 98 cm⁻¹; Ba2 (55%), O (16%) and Bi (16%) in the A1 line at 58 cm⁻¹. An element's sites are numbered in the structure's order.", "With a least direct gap of only 0.79 eV in r²SCAN+rVV10, the Raman strengths are rough, and in our test a gap of 1.2 eV gave ZnO the wrong strongest line. They grow fast as a gap narrows, so any error in the gap shows in them, and a laser of 2.33 eV that is near the real gap, or above it, gives other strengths, by resonance.", "Polar modes are given at their transverse frequencies, with only the Raman area that is scattered within about 15 cm⁻¹ of those. Their longitudinal and oblique waves scatter at other frequencies, up to 293 cm⁻¹, and are left out of the lines, the total and the shares."]}, "run_times": {"this_property": ["r²SCAN+rVV10 finite-difference Γ-point phonons with their ground state (7 atoms, 243 k-points): 63 s on 16 vCPUs (AMD EPYC).", "r²SCAN DFPT permittivity and Born charges with their ground state (7 atoms, 243 k-points, further k-points of its own for the field's response): 2.0 min on 16 vCPUs (AMD EPYC).", "r²SCAN DFPT Raman tensors and χ⁽²⁾ with their ground state (7 atoms, 5×5×5 k-mesh, 12×12×12 k-mesh for the density and further k-points of its own for the field's response): 5.7 min on 16 vCPUs (AMD EPYC).", "Together these used 2.3 vCPU-hours."]}}